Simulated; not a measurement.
{"formula": "TbCo2B2", "space_group": "I4/mmm", "property": "relaxed structure and formation energy", "method": {"name": "r²SCAN", "program": "our DFT code", "known_error": "On compounds of trivalent lanthanides with 4f in the core in our tests, it missed measured volumes by 1.5% and five formation enthalpies by 0.1 eV per atom on average. Its competing phases and elements may have used one too. Put on one zero, their energies agreed within 0.13 meV per atom in nine of ten, but about one magnetic run in fifty ended in another state."}, "notes": ["A learned potential took the relaxation's first steps, and DFT finished it. No distortion of lower symmetry was looked for, except any that an order of spins or orbitals brings, so the crystal may be unstable against one.", "The hull is built from a list of measured and predicted phases of these elements, in the same method. Most of those were relaxed by a learned potential and then loosely by DFT, which in a few left the potential's cell as it was.", "The states at the Fermi level are averaged over about 0.1 eV.", "The formation energy is relative to hcp Tb (taken without spin, though weak 5d moments would lower it by about 20 meV per atom), ferromagnetic fcc Co (lower in r²SCAN than its usual form) and α-rhombohedral B.", "Tb is calculated as trivalent, with its 4f electrons held in the core, so their moment and levels are left out. Its PAW file is pslibrary's, regenerated with an added f projector that was set by agreement with VASP.", "Holding 4f in the core leaves false steps in formation energy from one lanthanide to the next. The energy above the hull mostly cancels these steps. r²SCAN puts the magnetic metals Cr, Fe and Co too low in energy beside many of their compounds, so one that has been made can seem unstable, most of all where that element is among its competing phases. In our tests, the formation energies of CoSb, Co₂P, Zr₂Co, HfCo₂, FeGe, FeSi and Cr₃Si lay about 0.1 to 0.2 eV per atom above measured ones, but those of Pt's alloys with Cr or Fe (CrPt₃, FePt, FePt₃ and Fe₃Pt) lay about as far below. A frozen 4f shell overstates the lanthanides' contraction. In our r²SCAN tests against measured cells, insulators' volumes were typically 2% too large with Pr or Nd and 1 to 2% too small with Dy to Tm, against 0.5% too large with Y, La or Lu."], "structure": {"cell": {"a": 3.534, "c": 9.434}, "sites": [["Tb", "2a", 0, 0, 0], ["Co", "4d", 0, 0.5, 0.25], ["B", "4e", 0, 0, 0.3445]], "relaxed_in": "r²SCAN", "before_relaxation": {"source": "a calculated one from the Materials Project", "space_group": "I4/mmm", "cell": {"a": 3.538, "c": 9.435}, "sites": [["Tb", "2a", 0, 0, 0], ["Co", "4d", 0, 0.5, 0.25], ["B", "4e", 0, 0, 0.3446]]}}, "values": {"formation_energy_eV_per_atom": -0.534, "energy_above_hull_meV_per_atom": 0, "band_gap_eV": 0.0, "states_at_fermi_level_per_eV_per_atom": 0.29, "unenhanced_sommerfeld_coefficient_mJ_per_K2_per_mol_of_atoms": 0.68, "density_g_per_cm3": 8.41, "volume_Å3_per_atom": 11.78, "magnetic_order_without_4f_moments": "none", "dimensions_of_bonding": 3, "is_polar": false, "nearest_neighbours_Å": {"Co–B": 1.98, "Tb–B": 2.9}, "neighbours": {"Tb": "8 B at 2.90 Å, 8 Co at 2.95 Å and 4 Tb at 3.53 Å [TbB₈ cube; 2 more B at 3.25 Å]", "Co": "4 B at 1.98 Å, 4 Co at 2.50 Å and 4 Tb at 2.95 Å [CoB₄ tetrahedron, angles 102 to 126°]", "B": "4 Co at 1.98 Å and 4 Tb at 2.90 Å"}, "lowest_mixture_of_other_formulas": [{"formula": "Tb2Co5B4", "space_group": "Fmmm", "share_of_atoms": 0.846, "formation_energy_eV_per_atom": -0.466, "structure_is_from": "Alexandria"}, {"formula": "Tb2B5", "space_group": "P2_1/c", "share_of_atoms": 0.108, "formation_energy_eV_per_atom": -0.677, "structure_is_by_analogy": true}, {"formula": "TbCoB", "space_group": "P4/nmm", "share_of_atoms": 0.046, "formation_energy_eV_per_atom": -0.467, "structure_is_from": "Alexandria"}], "energy_above_that_mixture_meV_per_atom": -45}, "measured": ["The measured magnetic order of its Tb atoms is antiferromagnetic, by magnetic measurements, at low temperature (Felner, Solid State Communications, 1984). The calculation holds the 4f electrons of Tb in the core, and so leaves out their moments.", "The measured Néel temperature of its Tb atoms is 19 K, by magnetic measurements (Felner, Solid State Communications, 1984). The calculation holds the 4f electrons of Tb in the core, and so leaves out their moments.", "A real order can be non-collinear, or repeat over a longer distance than any of the few arrangements that are calculated."], "notes_on_the_results": {"notes": ["Learned potentials relaxed some other structures of this formula and put them higher, and DFT didn't calculate them, so one may still be lower. The nearest are in space groups Fddd, P-1 and C2/c, and are estimated to lie about 30, 35 and 65 meV per atom higher.", "The relaxed crystal is itself among the listed phases, one from the Materials Project, and the Materials Project or the COD lists a sample in its space group.", "No lower state came from starting with parallel or opposed spins."]}, "run_times": {"relaxation_and_ground_state": ["Our DFT code, r²SCAN single point, 10 runs: from 7 s (5 atoms, 147 k-points, spin-polarised) to 16 s (10 atoms, 288 k-points, spin-polarised, light settings) on 4 vCPUs (AMD EPYC), summing to 1.8 min.", "Our DFT code, r²SCAN relaxation (5 atoms, 800 k-points, 6 steps): 10 s on 4 vCPUs (AMD EPYC).", "Our DFT code, r²SCAN single point with band energies (5 atoms, 864 k-points, bands at 348 k-points): 12 s on 4 vCPUs (AMD EPYC).", "Together these used 8.5 vCPU-minutes."]}}